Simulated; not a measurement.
{"formula": "Ag4Au4Sb", "space_group": "I4/mmm", "property": "relaxed structure and formation energy", "method": {"name": "r²SCAN", "program": "dft", "known_error": "On alloys and other crystals with few anions or none in our tests, it missed measured formation enthalpies by 0.05 eV per atom and volumes by 1.5% on average. Its competing phases and elements may have used any of our builds. Put on one zero, their energies agreed within 0.13 meV per atom in nine of ten, but about one magnetic run in fifty ended in another state."}, "notes": ["A learned potential took the relaxation's first steps, and DFT finished it. No distortion of lower symmetry was looked for, except any that an order of spins or orbitals brings, so the crystal may be unstable against one.", "The values with spin–orbit coupling rest on a further run, with no atom moved. All the others leave it out.", "The hull is built from a list of measured and predicted phases of these elements, in the same method. Most of those were relaxed by a learned potential and then loosely by DFT, which in a few left the potential's cell as it was.", "In our tests the cohesive energies of 22 transition metals missed by 0.4 eV per atom on average, and a compound carries its elements' errors in proportion.", "The states at the Fermi level are averaged over about 0.1 eV.", "The formation energy is relative to fcc Ag, fcc Au and rhombohedral Sb.", "Our list of phases has no other structure of this formula, so none was compared."], "values": {"formation_energy_eV_per_atom": -0.011, "energy_above_hull_meV_per_atom": 62, "cohesive_energy_eV_per_atom": 3.09, "band_gap_eV": 0.0, "states_at_fermi_level_per_eV_per_atom": 0.29, "unenhanced_sommerfeld_coefficient_mJ_per_K2_per_mol_of_atoms": 0.69, "density_g_per_cm3": 13.57, "volume_Å3_per_atom": 18.23, "magnetic_order": "none", "formation_energy_with_spin_orbit_eV_per_atom": -0.006, "band_gap_with_spin_orbit_eV": 0.0, "states_at_fermi_level_with_spin_orbit_per_eV_per_atom": 0.3, "dimensions_of_bonding": 3, "is_polar": false, "nearest_neighbours_Å": {"Au–Au": 2.87, "Ag–Au": 2.88, "Au–Sb": 2.93}, "neighbours": {"Ag": "6 Au (2 at 2.88 and 4 at 2.99 Å), 4 Ag (2 at 2.92 and 2 at 2.97 Å) and 2 Sb at 3.01 Å [cuboctahedron]", "Au": "5 Au (1 at 2.87 and 4 at 2.96 Å), 6 Ag (2 at 2.88 and 4 at 2.99 Å) and 1 Sb at 2.93 Å [cuboctahedron]", "Sb": "4 Au at 2.93 Å and 8 Ag at 3.01 Å [cuboctahedron]"}, "lowest_mixture_of_other_formulas": [{"formula": "AgAu", "space_group": "P4/mmm", "share_of_atoms": 0.444, "formation_energy_eV_per_atom": -0.079, "structure_is_by_analogy": true}, {"formula": "Ag4Au3", "space_group": "Immm", "share_of_atoms": 0.389, "formation_energy_eV_per_atom": -0.074, "structure_is_from": "Alexandria"}, {"formula": "AuSb2", "space_group": "Pa-3", "share_of_atoms": 0.167, "formation_energy_eV_per_atom": -0.059, "structure_is_from": "the Materials Project"}], "energy_above_that_mixture_meV_per_atom": 62}, "structure": {"cell": {"a": 8.724, "c": 4.312}, "sites": [["Ag", "8h", 0.3297, 0.3297, 0], ["Au", "8i", 0.3357, 0, 0], ["Sb", "2a", 0, 0, 0]], "relaxed_in": "r²SCAN", "before_relaxation": {"source": "a calculated one from the Alexandria database", "space_group": "I4/mmm", "cell": {"a": 8.835, "c": 4.33}, "sites": [["Ag", "8h", 0.3301, 0.3301, 0], ["Au", "8i", 0.3353, 0, 0], ["Sb", "2a", 0, 0, 0]]}}, "notes_on_the_results": {"notes": ["No lower state came from starting with parallel spins."]}, "run_times": {"relaxation_and_ground_state": ["The learned potential PET-MAD, first guess at the structure, which DFT may not use (9 atoms): 11 s on 4 vCPUs (AMD EPYC).", "r²SCAN single point, 5 runs (9 atoms): from 9 s (81 k-points, spin-polarised) to 19 s (648 k-points) on 4 vCPUs (AMD EPYC), summing to 63 s.", "r²SCAN relaxation, 2 runs (9 atoms): 8 s (320 k-points, 5 steps) and 11 s (648 k-points, 4 steps) on 16 vCPUs (AMD EPYC).", "r²SCAN single point with band energies (9 atoms, 320 k-points, bands at 140 k-points): 10 s on 16 vCPUs (AMD EPYC).", "r²SCAN single point with density of states (9 atoms, 192 k-points, 1,536-point k-mesh for the density of states): 23 s on 4 vCPUs (AMD EPYC).", "r²SCAN+SOC single point with density of states (9 atoms, 192 k-points, 1,536-point k-mesh for the density of states): 26 s on 16 vCPUs (AMD EPYC).", "Together these used 21 vCPU-minutes."]}}